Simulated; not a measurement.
{"formula": "KSrScSi2O7", "space_group": "P2_1/c", "property": "spin–orbit splittings at the band edges", "method": {"name": "r²SCAN with spin–orbit coupling", "program": "dft", "known_error": "In our tests on 11 semiconductors with no atom heavier than tellurium, r²SCAN's split-off energies were typically 5% under the measured ones (in Carrier and Wei, arXiv:cond-mat/0403409), while its gaps are usually too narrow, and its spin splittings have had only one test against measurement (Sakano et al., arXiv:1205.3005)."}, "notes": ["The bands, and so the gap, were made self-consistent with spin–orbit coupling, with no atom moved.", "The crystal has an inversion, which with time reversal keeps every level twofold, so no band's spins are split.", "The remaining notes are on the crystal's structure and ground state.", "The gap in r²SCAN is typically 20 to 30% too narrow, by our tests."], "values": {"r²SCAN_gap_without_the_coupling_eV": 5.66, "r²SCAN_gap_with_the_coupling_eV": 5.66, "valence_top_at": "Γ", "conduction_bottom_at": "Γ", "valence_spin_splitting_meV": 0, "valence_spin_splitting_coefficient_α_eV_Å": 0, "conduction_spin_splitting_meV": 0, "conduction_spin_splitting_coefficient_α_eV_Å": 0}, "structure": {"cell": {"a": 9.448, "b": 5.482, "c": 13.693, "beta": 117.5}, "sites": [["K", "4e", 0.0091, 0.2323, 0.1397], ["Sr", "4e", 0.4713, 0.2297, 0.3258], ["Sc", "4e", 0.266, 0.2356, 0.5238], ["Si", "4e", 0.1677, 0.7424, 0.1431], ["Si", "4e", 0.3309, 0.7216, 0.3834], ["O", "4e", 0.0207, 0.2328, 0.4403], ["O", "4e", 0.1754, 0.7004, 0.7649], ["O", "4e", 0.2629, 0.011, 0.6527], ["O", "4e", 0.2637, 0.5344, 0.622], ["O", "4e", 0.3078, 0.0598, 0.9102], ["O", "4e", 0.3275, 0.5904, 0.9724], ["O", "4e", 0.4843, 0.7482, 0.3602]], "relaxed_in": "r²SCAN", "starting_structure": "a measured one from the Crystallography Open Database"}, "ground_state": {"method": "r²SCAN", "program": "dft", "energy_above_hull_meV_per_atom": 0, "magnetic_order": "none"}, "notes_on_the_results": {"notes": ["Without the coupling, neither edge is a threefold level that lies clear of the other bands, so no split-off energy is given."]}, "run_times": {"this_property": ["r²SCAN+SOC single point with band energies (48 atoms, 18 k-points, with a search for the band edges over many further k-points): 50 s on 16 vCPUs (AMD EPYC)."]}}